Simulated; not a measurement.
{"formula": "Cu2WSe4", "space_group": "I-42m", "property": "one free layer's structure and bands, and the energy to peel it off the crystal", "method": {"name": "r²SCAN+rVV10, with HSE06 for the gap that is marked so", "program": "dft", "known_error": "In our tests its exfoliation energies lay within the wide scatter of measurements for three crystals and 35% under the one measurement for a fourth, the gaps of 11 monolayers were on average a fifth narrower than tunnelling spectra give on a substrate (which itself narrows them), and the ionisation energies of three dichalcogenides were within 0.15 eV of the usual values on a substrate, so that with the narrow gaps their affinities came out 0.4 to 0.6 eV too large, while wide-gap BN's ionisation energy was 1.5 eV too small. Those tests were all without HSE06."}, "notes": ["The layer's other figures leave out spin–orbit coupling.", "The shortest contact between the crystal's layers is Se–Se.", "The layer was relaxed with about 14 Å of vacuum between its images, keeping its symmetry, and wasn't tested for distortions or unstable vibrations. Its cell is converged to about 0.3% by its stress, with any steps made between relaxations in fixed cells.", "The space group and the ground state are the bulk crystal's, as are the sizes of the errors in the later notes, though their warnings about the method hold for the layer too.", "The remaining notes are on the crystal's structure and ground state.", "r²SCAN+rVV10 puts Cu's and Ag's filled d levels too high, so such a compound's gap is typically 0.6 to 1.1 eV too narrow, and can close."], "caution": "Some of these results are doubtful; see the notes after them.", "values": {"exfoliation_energy_meV_per_Å2": 20.3, "exfoliation_energy_meV_per_atom": 88, "layer_band_gap_eV": 1.44, "layer_gap_is_direct": false, "layer_least_direct_gap_eV": 1.79, "layer_valence_top_at": "M", "layer_conduction_bottom_at": "Γ", "layer_band_gap_hse06_eV": 2.05, "layer_band_gap_with_spin_orbit_eV": 1.44, "layer_ionisation_energy_eV": 5.4, "layer_electron_affinity_eV": 3.96, "layer_magnetic_order": "none", "layer_thickness_between_outermost_nuclei_Å": 2.81, "layer_strain_when_freed_percent": 0.0, "layer_spacing_in_the_crystal_Å": 5.4, "shortest_contact_between_layers_Å": 3.78}, "structure": {"free_layer": {"layer_group_in_its_standard_setting": "p-42m", "cell": {"a": 5.517, "b": 5.517, "gamma": 90.0}, "columns": ["element", "x", "y", "height_Å"], "atoms": [["Cu", 0.0, 0.5, 0.0], ["Cu", 0.5, 0.0, 0.0], ["W", 0.5, 0.5, 0.0], ["Se", 0.2567, 0.7433, -1.407], ["Se", 0.7433, 0.2567, -1.407], ["Se", 0.2567, 0.2567, 1.407], ["Se", 0.7433, 0.7433, 1.407]], "relaxed_in": "r²SCAN+rVV10"}, "bulk_crystal": {"cell": {"a": 5.517, "c": 10.797}, "sites": [["Cu", "4c", 0, 0.5, 0], ["W", "2a", 0, 0, 0], ["Se", "8i", 0.2433, 0.2433, 0.1305]], "relaxed_in": "r²SCAN+rVV10", "starting_structure": "a calculated one from the Materials Project"}}, "ground_state": {"method": "r²SCAN+rVV10", "program": "dft", "energy_above_hull_meV_per_atom": 6, "magnetic_order": "none"}, "notes_on_the_results": {"notes": ["Where the edges lie is less sure than the gap, since other valleys may come close.", "In HSE06, by the DFT code, at the same positions and without spin–orbit coupling, the layer's gap is 2.05 eV, indirect by 0.40 eV. The crystal's gap in HSE06 is 1.96 eV.", "In the DFT code's r²SCAN+rVV10, the layer's gap is 1.44 eV with spin–orbit coupling and 1.44 eV without."]}, "run_times": {"this_property": ["r²SCAN+rVV10 single point, 8 runs (7 atoms): from 7 s (16 k-points, cell with vacuum) to 19 s (80 k-points) on 4 vCPUs (AMD EPYC), summing to 2.0 min.", "r²SCAN+rVV10 relaxation in a fixed cell (7 atoms, 16 k-points, cell with vacuum, 4 steps): 16 s on 4 vCPUs (AMD EPYC).", "r²SCAN+rVV10 single point with band energies, 4 runs (7 atoms, 16 k-points, cell with vacuum): from 14 s (bands at 9 k-points) to 31 s (bands at 24 k-points) on 4 vCPUs (AMD EPYC), summing to 84 s.", "HSE06 single point with band energies (7 atoms, 36 k-points, bands at 2 k-points): 33 s on 32 vCPUs (AMD EPYC).", "HSE06 single point with band energies (7 atoms, 5×5×5 k-mesh, bands at 5 k-points): 52 s on 16 vCPUs (AMD EPYC).", "r²SCAN+rVV10+SOC single point with band energies (7 atoms, 16 k-points, bands at 10 k-points, cell with vacuum): 15 s on 16 vCPUs (AMD EPYC).", "Together these used 50 vCPU-minutes."]}}